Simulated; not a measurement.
{"formula": "C6H4N2O10Zn", "space_group": "C2/c", "property": "orbital make-up of the electronic states", "method": {"name": "r²SCAN+rVV10, with Löwdin's projections of the states", "program": "our DFT code", "known_error": "In our tests on 61 crystals, our DFT code and VASP agreed within 0.05 eV on a centre and 1 point on a share nine times in ten, but another choice of orbitals often changes a share by 10 to 60% of itself, and typically moves a centre by 0.1 eV, or by 0.3 for an early metal's d and 0.7 for a metal's p."}, "notes": ["Our DFT code projects the states on free atoms' orbitals, made orthogonal by Löwdin's method, and our own script averages over energy, so counts and shares are approximate.", "A shell's centre is the mean energy of the middle 80% of its filled states, over all its element's atoms, and its marks are the means around their 10% and 90% points. Its count includes its share of the bonds, so a formally empty shell has one too.", "What a shell has below the lowest energy that is counted, as in the 2s bands of N, O and F, is left out, so its count can be short.", "In our tests against measurement (in arXiv:1505.05245 and arXiv:2007.11150), r²SCAN put the d states of Zn and Cd 1.6 to 3.2 eV too high.", "Energies are from the valence-band top, and states are counted down to −12 eV, or −17 for Zn 3d. A shell may have gaps between its marks, so its centre is a mean and needn't be a level. Weight in a distant band can pull a mark far out, and the centre too.", "The shares of the highest filled and the lowest empty state are means over any states that are degenerate with them. Those within 0.3 eV can differ, since a flatter band nearby can outweigh that state.", "The rest of the states lies in shells that aren't named, such as most elements' outer s, or in no orbital, as between the atoms. Most metals' empty p shells aren't projected on, so their neighbours' counts and shares take in part of that weight.", "The remaining notes are on the crystal's structure and ground state.", "The gap in r²SCAN+rVV10 is typically 20 to 30% too narrow, by our tests."], "values": {"filled_shells": {"Zn 3d": {"electrons_per_atom": 10.0, "centre_eV": -4.02, "lower_mark_eV": -5.6, "upper_mark_eV": -2.0}, "C 2p": {"electrons_per_atom": 2.2, "centre_eV": -5.59, "lower_mark_eV": -9.9, "upper_mark_eV": -0.6}, "O 2p": {"electrons_per_atom": 4.6, "centre_eV": -3.82, "lower_mark_eV": -7.9, "upper_mark_eV": -0.9}, "N 2p": {"electrons_per_atom": 1.9, "centre_eV": -7.74, "lower_mark_eV": -9.2, "upper_mark_eV": -6.3}, "H 1s": {"electrons_per_atom": 0.3, "centre_eV": -7.4, "lower_mark_eV": -8.9, "upper_mark_eV": -4.6}}, "shares_within_0.3_eV_of_the_valence_band_top_percent": {"O 2p": 50, "C 2p": 47, "N 2p": 1, "the rest": 1}, "shares_within_0.3_eV_of_the_conduction_band_bottom_percent": {"O 2p": 47, "C 2p": 41, "N 2p": 8, "the rest": 3}, "shares_of_the_highest_filled_state_percent": {"C 2p": 51, "O 2p": 48, "the rest": 1}, "shares_of_the_lowest_empty_state_percent": {"O 2p": 46, "C 2p": 45, "N 2p": 5, "the rest": 3}}, "structure": {"cell": {"a": 16.36, "b": 6.374, "c": 9.704, "beta": 119.11}, "sites": [["Zn", "4e", 0, 0.0176, 0.25], ["C", "8f", 0.1544, 0.2342, 0.9745], ["C", "8f", 0.1839, 0.1421, 0.8592], ["C", "8f", 0.2243, 0.3265, 0.1143], ["O", "8f", 0.0459, 0.241, 0.4222], ["O", "8f", 0.0709, 0.2099, 0.9368], ["O", "8f", 0.1236, 0.0361, 0.7486], ["O", "8f", 0.1268, 0.4623, 0.2004], ["O", "8f", 0.2365, 0.1487, 0.626], ["N", "8f", 0.2032, 0.3851, 0.2356], ["H", "8f", -0.0012, 0.2729, 0.0417], ["H", "8f", 0.1052, 0.2146, 0.5164]], "relaxed_in": "r²SCAN+rVV10", "starting_structure": "a calculated one from the Materials Cloud three-dimensional crystals database, as copied in the data set Massive Atomic Diversity"}, "ground_state": {"method": "r²SCAN+rVV10", "program": "our DFT code", "energy_above_hull_meV_per_atom": 449, "magnetic_order": "none"}, "run_times": {"this_property": ["Our DFT code, r²SCAN+rVV10 single point with density of states (46 atoms, 5×5×5 k-mesh, 11×11×11 k-mesh for the density of states): 3.6 min on 16 vCPUs (Intel Xeon)."]}}